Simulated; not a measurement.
{"material": "amorphous Zr₆₅Ta₂₉Hf₆ oxide", "family": "optical oxide films and glasses", "design": {"base": "Zr", "second": "Ta", "second_percent": 29, "third": "Hf", "third_percent": 6, "fourth": null, "fourth_percent": 0}, "nominal_atomic_percent": {"Hf": 1.91, "O": 68.2, "Ta": 9.22, "Zr": 20.67}, "method": "One cell of this glass, which learned potentials quenched from the melt and DFT then relaxed. One cell's values scatter about the glass's. Springs kept the hot anions from pairing. So fast a quench leaves more disorder than a real glass has, and the composition may really crystallise or unmix. VASP then calculated the cells in r²SCAN+rVV10 at one k-point, without spin. A cell counts as relaxed if no force is over 0.15 eV/Å. A learned potential proposes how the ions follow a strain or a field, and directions in which it slides are pinned. That can leave one cell's modulus a fifth too high. The moduli are Voigt's averages, an upper bound. Neighbours are counted within 1.32 times the cation's usual distance to its three nearest anions, and their means are over the cations. The mean bond length averages each kind of bond's median. The formation energy is from the elements' crystals and molecules, whose runs had their own cutoff and k-meshes, with no correction. The electrons' responses are plain r²SCAN's. The spectrum is of independent electrons on a finer mesh, with the empty bands raised by HSE06's shift. Tauc's line is fitted where α is 30,000 to 200,000 per cm, and no gap is given where it ends well below the cells' lowest transitions. The index is at 633 nm, from ε∞ in a finite field, with that spectrum's dispersion.", "check_against_measurements": {"summary": "Against measurements on dense films and bulk glasses of oxides and oxynitrides, this method's mean error, and its root-mean-square error in a change, were: density 1% low and 5% (45 cases); Young's modulus 18% low and 21% (29 cases); index 1% high and 3% (34 cases); dielectric constant κ 3% low and 37% (76 cases); Tauc gap 13% low and 23% (31 cases, and 1 with no value). Over amorphous materials of all sorts, they were 1% high and 2% for 50 bond lengths, and 1% high and 13% for 53 coordination numbers. No formation energy or thermal conductivity was compared.", "properties": {"density": {"bar": "met", "least_change_taken_as_resolved": "12%"}, "Young's modulus": {"bar": "missed, with an error in a change of 21% (23% among films), against a bar of 11% and 64% for predicting no change", "least_change_taken_as_resolved": "26%"}, "refractive index": {"bar": "missed, with an error in a change of 4.1% among films, against a bar of 3.5% and 19% for predicting no change", "least_change_taken_as_resolved": "7%"}, "dielectric constant κ": {"bar": "missed, with an error in a change of 37% (45% among films), against a bar of 15% and 90% for predicting no change", "least_change_taken_as_resolved": "57%"}, "Tauc gap": {"bar": "missed, with an error in a change of 23%, against a bar of 9% and 39% for predicting no change", "least_change_taken_as_resolved": "26%"}, "mean bond length": {"bar": "missed, with an error in a change of 2.7% among films, against a bar of 2% and 22% for predicting no change", "least_change_taken_as_resolved": "4%"}, "mean coordination number": {"bar": "missed, with an error in a change of 13% (15% among films), against a bar of 10% and 69% for predicting no change", "least_change_taken_as_resolved": "17%"}}}, "known_limit": "In the comparison with measurements, five of nine films with much La or Zr had a calculated κ of 1.6 to 1.8 times the measured one, though two of LaLuO₃ had a third too little. So a rise in κ that comes from adding either may not be real.", "atoms_in_the_cell": {"Hf": 2, "O": 66, "Ta": 8, "Zr": 21}, "density_g_per_cm3": 6.728, "youngs_modulus_gpa": 143.654, "mean_coordination": 6.645, "mean_bond_length_angstrom": 2.091, "formation_energy_ev_per_atom": -3.506, "static_dielectric_constant": 23.111, "refractive_index": 2.215, "tauc_gap_ev": 4.781, "bulk_modulus_gpa": 130.329, "shear_modulus_gpa": 54.567, "electronic_dielectric_constant": 4.728, "hse06_gap_between_levels_at_gamma_ev": 4.71, "failures": [], "structure_from_the_learned_potential": {"cubic_cell_side_angstrom": 10.638, "positions_angstrom": {"Hf": [[9.456, 8.634, 4.518], [7.364, 6.164, 8.091]], "O": [[5.144, 9.554, 6.885], [7.797, 10.456, 8.452], [9.176, 2.68, 4.848], [1.55, 6.282, 8.894], [4.104, 3.327, 2.707], [8.395, 7.124, 3.389], [5.2, 6.351, 7.859], [5.48, 4.927, 0.558], [3.29, 7.623, 6.737], [1.107, 10.457, 2.203], [0.552, 8.925, 10.37], [6.423, 4.436, 8.781], [0.291, 10.003, 5.108], [1.097, 1.592, 4.264], [6.616, 1.337, 6.577], [8.785, 9.681, 2.874], [3.715, 0.91, 0.454], [3.904, 6.743, 10.061], [4.84, 8.513, 2.914], [8.51, 10.557, 5.232], [8.41, 5.013, 1.498], [1.576, 2.752, 1.808], [3.543, 0.492, 3.084], [5.307, 9.938, 9.673], [8.812, 8.156, 0.642], [5.862, 5.833, 2.975], [0.258, 7.207, 5.187], [5.416, 4.569, 5.192], [9.043, 1.621, 2.477], [6.251, 2.202, 4.257], [6.946, 3.054, 1.894], [6.234, 10.582, 1.675], [3.17, 10.367, 5.429], [7.706, 5.188, 6.408], [6.821, 2.059, 9.829], [0.166, 6.156, 0.366], [4.351, 1.558, 7.547], [0.285, 0.787, 10.328], [1.792, 4.473, 4.029], [1.279, 3.481, 9.295], [0.703, 8.653, 7.547], [8.839, 2.398, 7.35], [6.135, 7.829, 0.534], [2.302, 8.523, 3.882], [3.482, 6.438, 4.382], [8.542, 0.073, 0.172], [6.936, 8.118, 8.459], [0.926, 2.577, 6.662], [3.745, 3.013, 9.709], [2.73, 8.932, 9.066], [5.556, 7.186, 5.547], [8.43, 5.663, 9.67], [10.346, 0.352, 7.846], [8.079, 8.0, 5.857], [5.942, 10.166, 4.619], [2.267, 0.919, 8.737], [10.024, 5.936, 7.612], [7.675, 4.361, 4.043], [3.37, 8.761, 0.93], [2.584, 6.427, 1.721], [3.86, 4.323, 7.455], [0.091, 7.887, 2.535], [2.078, 5.485, 6.311], [10.414, 5.292, 2.906], [9.279, 3.255, 10.09], [3.4, 2.516, 5.29]], "Ta": [[1.78, 10.346, 3.965], [1.103, 10.029, 8.847], [0.957, 6.834, 7.012], [4.361, 10.155, 1.691], [2.415, 2.88, 3.595], [5.806, 3.896, 3.151], [9.398, 6.654, 1.71], [4.058, 5.77, 6.105]], "Zr": [[1.942, 2.066, 0.009], [4.748, 6.906, 1.524], [4.217, 8.601, 4.888], [10.073, 9.917, 1.239], [2.614, 2.721, 7.561], [9.005, 1.37, 9.189], [7.175, 9.821, 6.659], [1.529, 6.485, 3.519], [9.153, 3.572, 2.893], [10.46, 4.975, 9.386], [4.521, 4.924, 9.365], [7.474, 0.541, 3.245], [4.829, 1.057, 5.579], [7.344, 3.977, 10.607], [10.266, 1.323, 5.94], [7.22, 9.234, 10.236], [7.113, 6.281, 4.718], [4.525, 8.312, 8.373], [7.524, 3.101, 5.961], [5.017, 1.302, 9.425], [1.968, 7.393, 10.61]]}}, "structure_relaxed_by_dft": {"cubic_cell_side_angstrom": 10.564, "positions_angstrom": {"Hf": [[9.377, 8.558, 4.589], [7.929, 6.307, 7.884]], "O": [[4.957, 9.302, 7.002], [7.145, 0.072, 8.482], [8.806, 2.196, 4.47], [1.519, 6.348, 8.894], [4.047, 3.396, 2.698], [8.308, 7.138, 3.414], [4.75, 6.339, 7.804], [5.515, 4.633, 0.78], [2.969, 7.574, 6.615], [1.268, 10.426, 2.076], [0.464, 8.925, 10.382], [6.545, 4.967, 8.84], [0.337, 9.905, 5.031], [1.038, 1.586, 4.152], [6.475, 1.344, 6.388], [8.771, 9.83, 3.011], [3.728, 0.969, 0.432], [3.837, 6.569, 10.129], [4.806, 8.495, 2.912], [8.536, 10.202, 5.565], [8.347, 5.013, 1.548], [1.493, 2.885, 1.755], [3.628, 0.542, 3.079], [5.125, 9.785, 9.832], [8.699, 8.236, 0.774], [5.858, 5.855, 2.96], [0.316, 7.099, 5.227], [5.44, 4.458, 5.014], [9.32, 1.57, 2.051], [6.09, 2.135, 3.993], [7.175, 2.835, 1.854], [6.26, 10.508, 1.596], [3.132, 10.272, 5.376], [7.578, 5.03, 6.394], [6.748, 2.344, 9.602], [0.225, 6.147, 0.495], [4.223, 1.38, 7.401], [0.292, 0.866, 10.271], [1.652, 4.43, 4.145], [1.415, 3.536, 9.205], [0.539, 8.561, 7.567], [8.716, 2.387, 7.108], [6.07, 7.678, 0.511], [2.295, 8.45, 3.808], [3.396, 6.305, 4.417], [8.477, 0.1, 0.02], [7.045, 8.073, 8.414], [0.877, 2.389, 6.627], [3.816, 2.929, 9.545], [2.573, 8.872, 9.052], [5.481, 7.039, 5.574], [8.619, 5.817, 9.722], [10.044, 0.294, 7.846], [8.069, 7.672, 6.002], [5.865, 9.911, 4.798], [2.151, 0.936, 8.633], [9.976, 5.872, 7.564], [7.674, 4.285, 3.926], [3.326, 8.698, 0.959], [2.562, 6.377, 1.785], [4.322, 4.026, 7.346], [0.053, 7.887, 2.617], [2.209, 5.131, 6.625], [10.311, 5.278, 2.939], [9.266, 3.281, 9.908], [3.31, 2.548, 5.24]], "Ta": [[1.819, 10.282, 3.879], [0.957, 10.029, 8.84], [1.158, 6.87, 6.973], [4.373, 10.113, 1.6], [2.347, 2.914, 3.547], [5.822, 3.909, 2.848], [9.311, 6.71, 1.72], [4.092, 5.555, 6.097]], "Zr": [[1.982, 2.08, 10.553], [4.67, 6.881, 1.607], [4.158, 8.471, 4.909], [9.999, 10.084, 1.302], [2.619, 2.766, 7.428], [8.746, 1.466, 9.031], [6.979, 9.628, 6.684], [1.501, 6.431, 3.515], [9.252, 3.527, 2.756], [10.528, 5.001, 9.355], [4.603, 4.847, 9.283], [7.549, 0.892, 2.933], [4.744, 1.042, 5.378], [7.435, 4.137, 10.471], [10.099, 1.218, 5.859], [7.122, 9.166, 10.207], [7.054, 6.16, 4.712], [4.345, 8.216, 8.51], [7.331, 3.043, 5.738], [5.088, 1.231, 9.184], [1.906, 7.403, 0.076]]}}, "run_times": ["melt and quench on the learned potential PET-MAD-S 1.6 (with VASP's single points, to correct its pressure), 6 runs (97 to 104 atoms): 7,849 to 9,278 s each on 4 vCPUs (AMD EPYC).", "r²SCAN+rVV10 relaxation in VASP, 6 runs (97 to 104 atoms): 312 to 1,678 s each on 16 vCPUs (AMD EPYC, Intel Xeon).", "r²SCAN response to a field in VASP, 4 runs (97 to 104 atoms): 1,474 to 3,761 s each on 16 vCPUs (AMD EPYC, Intel Xeon).", "r²SCAN+rVV10 force constants in VASP, 4 runs (97 to 104 atoms): 663 to 770 s each on 16 vCPUs (AMD EPYC, Intel Xeon).", "r²SCAN+rVV10 elastic constants in VASP, 6 runs (97 to 104 atoms): 967 to 1,354 s each on 16 vCPUs (AMD EPYC).", "HSE06 levels in VASP, 4 runs (97 to 104 atoms): 345 to 546 s each on 16 vCPUs (AMD EPYC, Intel Xeon).", "r²SCAN optical spectrum in VASP, 4 runs (97 to 104 atoms): 889 to 1,229 s each on 16 vCPUs (AMD EPYC)."]}